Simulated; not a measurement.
{"formula": "YSc3Hf", "space_group": "P-1", "property": "Bader charges", "method": {"name": "r²SCAN, with Bader's analysis of the density", "program": "our DFT code", "known_error": "In our tests on over 100 crystals, our DFT code's and VASP's mean charges of an element differed by 0.01 e in the median, and by about 0.3 e at most, in perchlorates, where our DFT code's match a calculation with all the electrons."}, "notes": ["Sites are numbered by element in the order of the structure's list, and are given only where an element's atoms differ by 0.05 e or more.", "A Bader charge is not an oxidation state: in a salt it's usually smaller, and in an alloy it also counts how the atoms share the space.", "Our own script averages the atoms' charges, and gives any maximum of the density on a bond between two like atoms of a non-metal or metalloid to those atoms.", "Electrons between the atoms, as in an electride, count as an atom's unless the density has a maximum there.", "The values leave out spin–orbit coupling.", "The remaining notes are on the crystal's structure and ground state.", "r²SCAN can give a metal moments that are too large, or that the real one lacks, and can choose the wrong order."], "caution": "The crystal's structure or ground state is in some doubt; see the notes after the results.", "values": {"mean_charges_e": {"Y": 0.73, "Sc": 0.75, "Hf": -2.85}, "charges_of_unlike_sites_e": {"Sc1": 0.82, "Sc2": 0.71, "Sc3": 0.72}, "mean_basin_volumes_Å3": {"Y": 22.5, "Sc": 18.8, "Hf": 48.4}, "electrons_outside_the_atoms_per_formula_unit": 0.13}, "structure": {"cell": {"a": 5.853, "b": 6.274, "c": 7.755, "alpha": 102.87, "beta": 111.67, "gamma": 90.21}, "sites": [["Y", "2i", 0.095, 0.2465, 0.0073], ["Sc", "2i", 0.1208, 0.149, 0.4141], ["Sc", "2i", 0.2952, 0.6712, 0.4078], ["Sc", "2i", 0.3203, 0.56, 0.7969], ["Hf", "2i", 0.4776, 0.0506, 0.8051]], "relaxed_in": "r²SCAN", "starting_structure": "a calculated one from the Alexandria database"}, "ground_state": {"method": "r²SCAN", "program": "our DFT code", "energy_above_hull_meV_per_atom": 72, "magnetic_order": "antiferromagnetic", "kind_of_order_is_decided_in_this_method": false}, "notes_on_the_results": {"notes": ["The density has maxima away from the nuclei, whose 0.13 electrons per formula unit belong to no atom.", "The remaining notes are on the crystal's structure and ground state.", "The magnetic order is undecided, since the lowest states are too close to rank with confidence."]}, "run_times": {"this_property": ["Our DFT code, r²SCAN single point with Bader charges (20 atoms, 192 k-points, spin-polarised): 6.7 min on 16 vCPUs (AMD EPYC)."]}}